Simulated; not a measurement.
{"formula": "K4BeAs2", "space_group": "R-3m", "property": "orbital make-up of the electronic states", "method": {"name": "r²SCAN+rVV10, with Löwdin's projections of the states", "program": "our DFT code", "known_error": "In our tests on 61 crystals, our DFT code and VASP agreed within 0.05 eV on a centre and 1 point on a share nine times in ten, but another choice of orbitals often changes a share by 10 to 60% of itself, and typically moves a centre by 0.1 eV, or by 0.3 for an early metal's d and 0.7 for a metal's p."}, "notes": ["Our DFT code projects the states on free atoms' orbitals, made orthogonal by Löwdin's method, and our own script averages over energy, so counts and shares are approximate.", "A shell's centre is the mean energy of the middle 80% of its filled states, over all its element's atoms, and its marks are the means around their 10% and 90% points. Its count includes its share of the bonds, so a formally empty shell has one too.", "Energies are from the valence-band top, and states are counted down to −17 eV. A shell may have gaps between its marks, so its centre is a mean and needn't be a level. Weight in a distant band can pull a mark far out, and the centre too.", "The shares of the highest filled and the lowest empty state are means over any states that are degenerate with them. Those within 0.3 eV can differ, since a flatter band nearby can outweigh that state.", "The remaining notes are on the crystal's structure and ground state.", "The gap in r²SCAN+rVV10 is typically 20 to 30% too narrow, by our tests."], "caution": "Some of these results are doubtful; see the notes after them.", "structure": {"cell": {"a": 5.631, "c": 25.733}, "sites": [["K", "6c", 0, 0, 0.2085], ["K", "6c", 0, 0, 0.3756], ["Be", "3a", 0, 0, 0], ["As", "6c", 0, 0, 0.0803]], "relaxed_in": "r²SCAN+rVV10", "starting_structure": "a measured one from the Crystallography Open Database"}, "values": {"filled_shells": {"K 3p": {"electrons_per_atom": 6.0, "centre_eV": -14.34, "lower_mark_eV": -14.5, "upper_mark_eV": -14.2}, "As 4s": {"electrons_per_atom": 1.6, "centre_eV": -9.16, "lower_mark_eV": -9.3, "upper_mark_eV": -7.2}, "As 4p": {"electrons_per_atom": 4.4, "centre_eV": -0.87, "lower_mark_eV": -2.2, "upper_mark_eV": -0.1}}, "shares_within_0.3_eV_of_the_valence_band_top_percent": {"As 4p": 93, "the rest": 7}, "shares_within_0.3_eV_of_the_conduction_band_bottom_percent": {"As 4s": 22, "As 4p": 4, "the rest": 74}, "shares_of_the_highest_filled_state_percent": {"As 4p": 96, "the rest": 4}, "shares_of_the_lowest_empty_state_percent": {"As 4s": 23, "As 4p": 1, "the rest": 76}}, "ground_state": {"method": "r²SCAN+rVV10", "program": "our DFT code", "energy_above_hull_meV_per_atom": 0, "magnetic_order": "none"}, "notes_on_the_results": {"notes": ["The highest energy at which K 3p holds most of the states is −14.17 eV, and the next band begins 4.75 eV above that.", "The rest of the states lies in shells that aren't named, such as most elements' outer s, or in no orbital, as between the atoms. At the conduction-band bottom it is so large that the named shells are a poor description. Most metals' empty p shells aren't projected on, so their neighbours' counts and shares take in part of that weight."]}, "run_times": {"this_property": ["Our DFT code, r²SCAN+rVV10 single point with density of states (7 atoms, 6×6×6 k-mesh, 12×12×12 k-mesh for the density of states): 13 s on 16 vCPUs (AMD EPYC)."]}}